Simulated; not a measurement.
{"series": "Mo(CH2CHCH2)Cp(CO)* → MoCp(CO)* + CH2CHCH2* (Cp is cyclopentadienyl, C5H5), on the clean faces of conductors", "what_changes": "the face", "about": "These values are gathered from the members' own records, and the series may have further members that aren't given here. A pair of members is compared in the methods that have both. The methods disagree on it if two put it in opposite orders, each by more than any stated margin, and it's otherwise too close to tell if one is within that margin. Signs are counted likewise. A percentage is null where the mean size is within the margin. Agreement between methods doesn't show that they're right.", "quantities": [{"quantity": "the reaction's energy, in eV", "methods_and_checks": ["Plane-wave PAW DFT. rev-vdW-DF2 made the structures and vibrations, from starts that learned potentials proposed, and r²SCAN+rVV10, optB88-vdW and RPBE are single points on those structures. optB88-vdW is close kin to rev-vdW-DF2, so their agreement shows little, and RPBE has no dispersion, so it binds large fragments too weakly. A star marks what is adsorbed. Each fragment is alone in its cell on a clean face, where a film that grows is crowded and rough. Energies are electronic, with no zero-point energy unless they say so. Against 9 binding energies of H, O and small molecules on Ru, Rh and Ir, derived from measurements, the mean absolute error was 0.33 eV (29% of the mean size) in rev-vdW-DF2, 0.49 (43%) in r²SCAN+rVV10, 0.33 (29%) in optB88-vdW and 0.29 (25%) in RPBE. In rev-vdW-DF2, all of them were too strong. RPBE's error is mostly that of NH₃ and two alkanes, which it binds too weakly or not at all. In rev-vdW-DF2, 7 differences between them of over 0.2 eV (0.61 on average) were 25% off, and 100% had the right sign. So rev-vdW-DF2 missed our pass mark (0.2 eV and 25%, with differences under 50% off and 85% right in sign). Trends between faces are barely tested. No measured case had a halogen, a precursor or a large ligand, or was on Mo or a compound. In all 26 whole reactions that were checked against tabulated enthalpies (of metal halides, carbonyls and RuO₄), all four methods put the way from the gaseous precursor to the film too far uphill, by a mean 1.6 to 1.9 eV a molecule (47% to 57% of the mean size). Their spread doesn't show this error, and how it's shared among the steps is unknown."], "members": [{"member": "Mo(110)", "note": "MoCp(CO)* has a ring that lies on the slab, and holds its Mo by only one carbon, so it's well on the way to splitting. ", "rev-vdW-DF2": -0.55, "r²SCAN+rVV10": -0.64, "optB88-vdW": -0.35, "RPBE": -0.1}, {"member": "Mo(111)", "note": "Mo(CH2CHCH2)Cp(CO)* has a ring that lies on the slab, and holds its Mo by only one carbon, so it's well on the way to splitting. MoCp(CO)* has a ring that lies on the slab, and holds its Mo by only one carbon, so it's well on the way to splitting.", "rev-vdW-DF2": -0.19, "r²SCAN+rVV10": -0.23, "optB88-vdW": -0.31, "RPBE": -0.53}, {"member": "Mo(321)", "note": "Mo(CH2CHCH2)Cp(CO)* has a ring that lies on the slab, and holds its Mo by only one carbon, so it's well on the way to splitting.", "rev-vdW-DF2": -0.73, "r²SCAN+rVV10": -0.68, "optB88-vdW": -0.86, "RPBE": -1.13}], "agreement": {"margin": 0.05, "all methods but RPBE": {"on_each_member's_sign": {"agree": 3, "disagree": 0}, "on_each_pair's_order": {"agree": 1, "disagree": 0, "too_close_to_tell": 2}}, "all methods": {"on_each_member's_sign": {"agree": 3, "disagree": 0}, "on_each_pair's_order": {"agree": 1, "disagree": 1, "too_close_to_tell": 1}}, "r²SCAN+rVV10 against rev-vdW-DF2": {"on_each_member's_sign": {"agree": 3, "disagree": 0}, "on_each_pair's_order": {"agree": 2, "disagree": 0, "too_close_to_tell": 1}, "mean_difference": -0.0267, "mean_absolute_difference_as_percent_of_the_mean_size": 12.2, "mean_absolute_difference_in_changes_between_members_as_percent_of_their_mean_size": 25.9}, "optB88-vdW against rev-vdW-DF2": {"on_each_member's_sign": {"agree": 3, "disagree": 0}, "on_each_pair's_order": {"agree": 2, "disagree": 0, "too_close_to_tell": 1}, "mean_difference": -0.0167, "mean_absolute_difference_as_percent_of_the_mean_size": 30.6, "mean_absolute_difference_in_changes_between_members_as_percent_of_their_mean_size": 61.1}, "RPBE against rev-vdW-DF2": {"on_each_member's_sign": {"agree": 3, "disagree": 0}, "on_each_pair's_order": {"agree": 2, "disagree": 1}, "mean_difference": -0.0967, "mean_absolute_difference_as_percent_of_the_mean_size": 81.0, "mean_absolute_difference_in_changes_between_members_as_percent_of_their_mean_size": 157.4}}}, {"quantity": "the barrier, as the rise from the reactants to the highest of them, the top and the products, in eV", "methods_and_checks": ["Plane-wave PAW DFT. rev-vdW-DF2 made the structures and vibrations, from starts that learned potentials proposed, and r²SCAN+rVV10, optB88-vdW and RPBE are single points on those structures. optB88-vdW is close kin to rev-vdW-DF2, so their agreement shows little, and RPBE has no dispersion, so it binds large fragments too weakly. A star marks what is adsorbed. Each fragment is alone in its cell on a clean face, where a film that grows is crowded and rough. Energies are electronic, with no zero-point energy unless they say so. Against 15 barriers of small molecules on Ru, Rh, Ir and NiAl, derived from measurements (three are those of functionals that match molecular beams, one of them RPBE), the mean absolute error was 0.41 eV (46% of the mean size) in rev-vdW-DF2, 0.50 (55%) in r²SCAN+rVV10, 0.35 (39%) in optB88-vdW and 0.16 (18%) in RPBE. On average rev-vdW-DF2 put the 7 from the gas 0.56 eV (77%) too low, the 5 splittings on the surface 0.29 eV (31%) too low and the 3 recombinations 0.28 eV (22%) too high. In rev-vdW-DF2, 29 differences between them of over 0.2 eV (0.87 on average) were 58% off, and 86% had the right sign. So rev-vdW-DF2 missed our pass mark (0.2 eV and 25%, with differences under 50% off and 85% right in sign). RPBE met it. Trends between faces are barely tested. No measured case had a halogen, a precursor or a large ligand, or was on Mo or a silicide. In all 26 whole reactions that were checked against tabulated enthalpies (of metal halides, carbonyls and RuO₄), all four methods put the way from the gaseous precursor to the film too far uphill, by a mean 1.6 to 1.9 eV a molecule (47% to 57% of the mean size). Their spread doesn't show this error, and how it's shared among the steps is unknown."], "members": [{"member": "Mo(110)", "note": "MoCp(CO)* has a ring that lies on the slab, and holds its Mo by only one carbon, so it's well on the way to splitting. ", "rev-vdW-DF2": 0.28, "r²SCAN+rVV10": 0.32, "optB88-vdW": 0.27, "RPBE": 0.2}, {"member": "Mo(111)", "note": "Further bonds part past its top. Mo(CH2CHCH2)Cp(CO)* has a ring that lies on the slab, and holds its Mo by only one carbon, so it's well on the way to splitting. MoCp(CO)* has a ring that lies on the slab, and holds its Mo by only one carbon, so it's well on the way to splitting.", "rev-vdW-DF2": 0.43, "r²SCAN+rVV10": 0.49, "optB88-vdW": 0.39, "RPBE": 0.41}, {"member": "Mo(321)", "note": "Mo(CH2CHCH2)Cp(CO)* has a ring that lies on the slab, and holds its Mo by only one carbon, so it's well on the way to splitting.", "rev-vdW-DF2": 0.48, "r²SCAN+rVV10": 0.54, "optB88-vdW": 0.45, "RPBE": 0.46}], "agreement": {"margin": 0.05, "all methods but RPBE": {"on_each_member's_sign": {"agree": 3, "disagree": 0}, "on_each_pair's_order": {"agree": 2, "disagree": 0, "too_close_to_tell": 1}}, "all methods": {"on_each_member's_sign": {"agree": 3, "disagree": 0}, "on_each_pair's_order": {"agree": 2, "disagree": 0, "too_close_to_tell": 1}}, "r²SCAN+rVV10 against rev-vdW-DF2": {"on_each_member's_sign": {"agree": 3, "disagree": 0}, "on_each_pair's_order": {"agree": 2, "disagree": 0, "too_close_to_tell": 1}, "mean_difference": 0.0533, "mean_absolute_difference_as_percent_of_the_mean_size": 13.4, "mean_absolute_difference_in_changes_between_members_as_percent_of_their_mean_size": 10.0}, "optB88-vdW against rev-vdW-DF2": {"on_each_member's_sign": {"agree": 3, "disagree": 0}, "on_each_pair's_order": {"agree": 2, "disagree": 0, "too_close_to_tell": 1}, "mean_difference": -0.0267, "mean_absolute_difference_as_percent_of_the_mean_size": 6.7, "mean_absolute_difference_in_changes_between_members_as_percent_of_their_mean_size": 15.0}, "RPBE against rev-vdW-DF2": {"on_each_member's_sign": {"agree": 3, "disagree": 0}, "on_each_pair's_order": {"agree": 2, "disagree": 0, "too_close_to_tell": 1}, "mean_difference": -0.04, "mean_absolute_difference_as_percent_of_the_mean_size": 10.1, "mean_absolute_difference_in_changes_between_members_as_percent_of_their_mean_size": 30.0}}}]}